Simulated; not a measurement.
{"formula": "Mg3MoO6", "space_group": "R3", "property": "large polarons", "method": {"name": "r²SCAN, by Fröhlich's model and Feynman's solution of it, from the band masses, the Born charges and the vibrations at Γ", "program": "dft", "known_error": "In our tests on six simple semiconductors and halides, the electrons' coupling lay within 20% of the value that follows from measurements in five (listed by Devreese, arXiv:cond-mat/0004497) and was half of it in CuCl (whose measured phonon we took from memory), and holes, edges of d or f bands and compounds of Pb, Bi or Po weren't tested."}, "notes": ["Masses are in electron masses, at the polar phonons' energy from each band edge, and α is the Fröhlich coupling. The model leaves out short-range forces, which can trap a carrier whatever its α.", "Here k is in the reciprocal vectors of the cell that is given.", "The remaining notes are on the crystal's structure and ground state.", "The gap in r²SCAN is typically 20 to 30% too narrow, by our tests."], "structure": {"cell": {"a": 5.125, "c": 13.8}, "sites": [["Mg", "3a", 0, 0, 0], ["Mg", "3a", 0, 0, 0.2163], ["Mg", "3a", 0, 0, 0.505], ["Mo", "3a", 0, 0, 0.7085], ["O", "9b", 0.034, 0.3337, 0.7737], ["O", "9b", 0.0453, 0.6736, 0.2799]], "relaxed_in": "r²SCAN", "starting_structure": "a calculated one from the Alexandria database"}, "values": {"electron_frohlich_coupling": 3.96, "electron_polaron_binding_meV": 342, "electron_polaron_mass_m_e": 9.2, "hole_frohlich_coupling": 3.95, "hole_polaron_binding_meV": 340, "hole_polaron_mass_m_e": null, "mean_longitudinal_polar_phonon_meV": 82}, "ground_state": {"method": "r²SCAN", "program": "dft", "energy_above_hull_meV_per_atom": 44, "magnetic_order": "none"}, "notes_on_the_results": {"notes": ["ε∞ is 4.25 and ε₀ is 17.2, and 1/ε∞ − 1/ε₀, as a mean over directions, is 0.177. The longitudinal polar modes that screen most lie between 48 and 100 meV.", "Electrons, at the zone-boundary point k = (0.5, 0, 0.5): the conductivity mass is 3.2, and α uses ⟨√m⟩² = 2.9. Summed over the polar modes, α is 3.96, and with a mean phonon of 81 meV the length √(ħ/2mω) is 4.0 Å. The polaron is bound by 342 meV, and its mass is 9.2. With the band's anisotropy, the coupling adds to the polaron's mass, to first order, as α = 4.41 would in a round band. By direction and band, the masses run from about 1.8 to 8.4 or more, so one mass stands for them only roughly. So heavy a carrier, with so short a length, may really be a small polaron, which this model doesn't describe. The band is no ellipsoid, and by a rough estimate its warping could change the polaron's mass by a tenth to a fifth. Another valley at Γ, 0.13 eV further from the gap, is left out.", "Holes, at a point near k = (0, 0, 0.75): the conductivity mass is 3.8, and α uses ⟨√m⟩² = 2.9. Summed over the polar modes, α is 3.95, and with a mean phonon of 81 meV the length √(ħ/2mω) is 4.0 Å. The polaron is bound by 340 meV, and its mass is 10. By direction and band, the masses run from about 1.9 to 7.8 or more, so one mass stands for them only roughly. So heavy a carrier, with so short a length, may really be a small polaron, which this model doesn't describe. Many carriers would lie further from the edge than the band was followed, so the conductivity mass and the polaron's mass are rough. The band is no ellipsoid, and by a rough estimate its warping could change the polaron's mass by over a fifth. So the polaron's mass counts as no value.", "Each band within 0.12 eV of an edge is calculated out to 0.4 Å⁻¹ from it, and interpolated smoothly between the calculated directions. The conductivity mass is from the carriers' mean squared speed in those bands, by Boltzmann's weights. Their kT is set to two fifths of the phonons' energy, so that a parabolic band's current would be carried at that energy.", "For the coupling and the range of masses, a band is taken as a parabola in each direction, which understates α and the polaron's mass where it flattens further out. Where it doesn't reach the phonons' energy, the parabola is fitted where it comes nearest to that, and is rough. In the coupling, a split-off band counts by its Boltzmann factor at 300 K, or is left out if it's over 0.04 eV away and flat in some direction. A polaron's mass is the conductivity mass times the factor that Feynman's whole solution gives for the ellipsoid that best fits its band."]}, "run_times": {"this_property": ["r²SCAN DFPT Γ-point phonons, permittivity and Born charges with their ground state (10 atoms, 162 k-points, further k-points of its own for the field's response): 64 s on 4 vCPUs (Intel Xeon Platinum 8259CL).", "r²SCAN single point with band energies, 9 runs (10 atoms, 98 k-points): from 6 s (bands at 3 k-points) to 34 s (bands at 169 k-points) on 4 vCPUs, summing to 1.9 min.", "Together these used 12 vCPU-minutes."]}}